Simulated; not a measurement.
{"formula": "CuMnCr4Se8", "space_group": "F-43m", "property": "magnetic moments under pressure", "method": {"name": "r²SCAN, from cells of slightly less and more volume with the shape and atoms relaxed, at 0 K", "program": "dft", "known_error": "In our tests of r²SCAN on three strongly magnetic metals, the net moment's fall with pressure was within 12% of the measured one in two of them, but three times too small in YFe₂, and in 29 crystals whose d ln m/d ln V was 1 or more, another meta-GGA found no magnetic order in half, and typically differed by a factor of two in the rest."}, "notes": ["r²SCAN can give V, Cr or Mn moments that are too large, or that the real metal lacks, and may then make it far too soft. In one test, on ten metals in which a third or more of the atoms were of those elements and had at least 1 μB, three bulk moduli were 24 to 43% below the measured ones, and the rest within 18%.", "The remaining notes are on the crystal's structure and ground state.", "Without a U, r²SCAN can turn an insulating sulfide or selenide with moments into a metal, as r²SCAN did GaV₄S₈ in our tests, though most such metals had no gap in HSE06 either.", "r²SCAN can give a metal moments that are too large, or that the real one lacks, and can choose the wrong order."], "caution": "The crystal's structure or ground state is in some doubt; see the notes after the results.", "structure": {"cell": {"a": 10.514}, "sites": [["Cu", "4a", 0, 0, 0], ["Mn", "4c", 0.25, 0.25, 0.25], ["Cr", "16e", 0.6271, 0.6271, 0.6271], ["Se", "16e", 0.3851, 0.3851, 0.3851], ["Se", "16e", 0.8675, 0.8675, 0.8675]], "relaxed_in": "r²SCAN", "starting_structure": "a guess, made by putting other elements into another crystal's structure, and relaxing or resizing it with learned potentials"}, "values": {"log_moment_slope_with_log_volume": 0.45, "hydrostatic_bulk_modulus_GPa": 76.6}, "ground_state": {"method": "r²SCAN", "program": "dft", "energy_above_hull_meV_per_atom": 1, "magnetic_order": "ferromagnetic"}, "notes_on_the_results": {"notes": ["With 2% less and more volume (steps of 0.02 in ln V), and the shape and atoms relaxed, in the same magnetic order, the pressure changes by +1.60 and −1.46 GPa, which is a bulk modulus of 76.6 GPa.", "The integral of the spin density's size, which is 1.40 μB per atom, changes by −0.90% when squeezed and by +0.91% when stretched, so d ln m/d ln V is 0.45. The net moment doesn't change.", "The remaining notes are on the crystal's structure and ground state.", "The Mn ions lie on a symmetry axis and, by a rough count from the net moment, may have their d level partly filled, and no run started from a Jahn–Teller distortion that alternates from ion to ion. So r²SCAN could have missed a gap that needs such a distortion, or an order of the orbitals or charges.", "The ground state's Fermi level lies about 0.5 eV below a gap of about 0.5 eV, with 1 hole between them for every 14 atoms."]}, "run_times": {"this_property": ["r²SCAN relaxation in a fixed cell, 3 runs (14 atoms, 7×7×7 k-mesh, spin-polarised): from 33 s (2 steps) to 54 s (3 steps) on 16 vCPUs (AMD EPYC), summing to 2.2 min."]}}